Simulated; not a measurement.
{"formula": "Fr2MoF5", "space_group": "P4/mmm", "property": "magnetocrystalline anisotropy and orbital moments", "method": {"name": "r²SCAN with spin–orbit coupling, in the projected form, by second variation", "program": "dft", "known_error": "On insulators with first-row d³ or high-spin d⁵ ions in our tests, it missed the measured anisotropy by up to 0.35 meV per magnetic atom. On eight of those in the DFT code, second variation missed by up to 0.13 meV, which was half of that crystal's measured value, and gave the wrong sign for one with a tiny anisotropy. r²SCAN has no unique form for spins that can tilt. On 60 random magnets with small cells, in the DFT code but with older PAW data and coarser k-meshes, the spin–orbit part in its multicollinear form, which we trust less, differed from the projected form's by a median of 21%, and had the other sign for 6. In the projected form, second variation came within 10% of self-consistent runs for 56 of the 58 of those that had both."}, "notes": ["With so heavy an element, second variation can be a third off a self-consistent result.", "With 4d and 5d ions we have set three insulators against measurements, whose sizes are uncertain by a factor of two or three. For SrRu₂O₆ and NaOsO₃ r²SCAN gave the measured easy axis, but a smaller size, by up to about five times, or fifteen with canting left out. For (NH₄)₂ReF₆, with rubidium standing in for its ammonium, it gave about twice the size that a powder's susceptibility suggests, and the other sign.", "The anisotropy is for 0 K, and includes the dipolar energy. We haven't tested the orbital moments against measurements.", "An element's sites are numbered as they come in the structure.", "The remaining notes are on the crystal's structure and ground state.", "Nearly all the compounds of Fr from which the hull is built are copies of like elements' compounds, so a missing competing phase is likelier than usual.", "The gap in r²SCAN+U may be too narrow, but a U on Mo or W can also open a gap in a crystal that is really a metal.", "r²SCAN+U can choose the wrong magnetic order, or give one to a crystal that really has none."], "caution": "Some of these results are doubtful; see the notes after them.", "structure": {"cell": {"a": 6.821, "c": 4.194}, "sites": [["Fr", "2e", 0, 0.5, 0.5], ["Mo", "1a", 0, 0, 0], ["F", "1b", 0, 0, 0.5], ["F", "4j", 0.2126, 0.2126, 0]], "relaxed_in": "r²SCAN+U (U = 2.7 eV on Mo)", "starting_structure": "a guess, made by putting other elements into another crystal's structure, with its cell estimated from like compounds, by learned potentials and a fit to DFT's volumes"}, "values": {"anisotropy_constant_MJ_per_m3": -0.097, "anisotropy_energy_meV_per_magnetic_atom": -0.12, "easy_plane_at_right_angles_to": "c", "direction_is_clear_of_the_known_error": false, "orbital_moments_μB": {"spins along c": {"Mo": -0.061, "F2": 0.003}, "spins along a": {"Mo": -0.07, "F2": 0.001}}}, "ground_state": {"method": "r²SCAN+U", "program": "dft", "energy_above_hull_meV_per_atom": 0, "magnetic_order": "antiferromagnetic"}, "notes_on_the_results": {"notes": ["In the calculated order, spins are opposed in all of the Mo–Mo pairs at 4.19 Å. The real crystal's pattern can be another.", "Spin–orbit coupling is added to the collinear state by second variation. In r²SCAN the spin moments within atomic spheres are Mo ±1.69, F2 ±0.05 μB. This calculation leaves out the U, so its moments and gap differ from the ground state's. Without spin–orbit coupling, and on a rough k-mesh, the gap is about 2.5 eV.", "The spins come out lying in the plane at right angles to c. Along c they cost 0.118 meV per magnetic atom more, so K = −0.097 MJ/m³. In our tests on insulators semilocal functionals have missed by as much as this K, so which direction is easiest is in some doubt.", "In meV per magnetic atom, the energy along a less that along c is made of −0.101 from spin–orbit coupling in second variation and −0.017 from the dipolar fields between the atoms (without a sample's shape). Half the change in each element's spin–orbit energy is Fr −0.029, Mo −0.116, F +0.023. That splits what two elements cause together equally between them, and would add up to the first part if second order were exact.", "Orbital moments are means over a site's atoms, projected on orthogonalised (Löwdin) atomic orbitals, in second variation, and positive where parallel to the atom's spin.", "The dipolar part is summed over the spin density of the run without spin–orbit coupling. It leaves out each atom's field on itself, taking an atom to be all the points that lie nearest to it. With touching spheres as the atoms, it would be −0.016 meV per magnetic atom, in place of −0.017.", "In its projected form, r²SCAN sees the spin density only along the direction that is being tested, so a tilt of the spins away from that direction has no exchange field.", "The finest k-mesh has 216 points, with a smearing of 0.05 eV. The directions are compared by their free energies at that smearing. The PAW data and the cutoff, of 627 eV, are the defaults of the DFT code."]}, "run_times": {"this_property": ["r²SCAN single point (16 atoms, 3×3×3 k-mesh, spin-polarised): 25 s on 4 vCPUs (Intel Xeon).", "NumPy and SciPy, dipolar sum over the spin density: 21 s on 4 vCPUs (Intel Xeon).", "r²SCAN single point with force-theorem magnetic anisotropy, continued from the converged state (16 atoms, 3×3×3 k-mesh, 6×6×6 k-mesh for the non-self-consistent bands, spin-polarised): 3.7 min on 4 vCPUs (Intel Xeon).", "Together these used 18 vCPU-minutes."]}}